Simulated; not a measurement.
{"formula": "FeTiF6", "space_group": "P-1", "property": "refractive index and optical absorption", "method": {"name": "r²SCAN+U by independent particles, moved to HSE06's gap, without excitons, local fields, phonons or spin–orbit coupling", "program": "our DFT code", "known_error": "We have no test on magnets, and in our tests on 54 other crystals with direct gaps over 1.2 eV, it missed the refractive index measured below the gap by 3% on average."}, "notes": ["In a magnet one shift for all transitions is crude, and those within an ion's own shell, which colour many such crystals, are missing.", "The onsets share the error of HSE06's gap. In our tests on 44 magnetic insulators of 3d metals, HSE06 missed the measured gap, mostly an edge of absorption, by 0.7 eV on average, and was usually too wide.", "The remaining notes are on the crystal's structure and ground state.", "In our tests on five chlorides and bromides, the gap in r²SCAN with a U was up to 1.5 eV too narrow. We have tested no fluoride, whose gap may be several eV too narrow.", "r²SCAN+U can choose the wrong magnetic order, or give one to a crystal that really has none.", "With a U, an order of the d orbitals can distort a crystal far more than it really does."], "values": {"refractive_index_at_long_wavelengths": 1.64, "electronic_permittivity": 2.69, "refractive_index_at_589_nm": 1.8, "refractive_index_at_589_nm_by_polarisation": {"at 43° from b": 1.63, "at 45° from a": 1.84, "at 46° from c": 1.91}, "birefringence_at_long_wavelengths": 0.089, "birefringence_at_589_nm": 0.29, "abbe_number": null, "onset_of_direct_absorption_at_1_per_μm_eV": 2.25, "onset_above_band_gap_eV": 0.03, "onset_of_direct_absorption_at_10_per_μm_eV": 2.41, "direct_absorption_at_589_nm_per_μm": 0, "efficiency_of_an_ideal_solar_cell_0.5_μm_thick_by_direct_absorption_percent": 7.7}, "structure": {"cell": {"a": 5.184, "b": 5.19, "c": 5.481, "alpha": 90.61, "beta": 118.04, "gamma": 119.42}, "sites": [["Fe", "1a", 0, 0, 0], ["Ti", "1g", 0, 0.5, 0.5], ["F", "2i", 0.1026, 0.8451, 0.7399], ["F", "2i", 0.1082, 0.7375, 0.267], ["F", "2i", 0.471, 0.6285, 0.7366]], "relaxed_in": "r²SCAN+U (U = 2.5 eV on Fe and 1.4 eV on Ti)", "starting_structure": "a calculated one from the Open Quantum Materials Database"}, "ground_state": {"method": "r²SCAN+U", "program": "our DFT code", "energy_above_hull_meV_per_atom": 0, "magnetic_order": "antiferromagnetic"}, "repeats": [{"of": "an absorption spectrum", "report": ["Where the record gives no value, any figure that this repeat has for it isn't a value either.", "Optical spectrum by independent particles, in VASP with r²SCAN+U, on the structure that r²SCAN+U relaxed in our DFT code, without excitons, local fields, phonons or spin–orbit coupling. It takes from our DFT code what the highest bands add to ε₁. VASP's own direct gap at our DFT code's k-point is 1.19 eV, against 1.58 in our DFT code. VASP's spectrum is moved to the first run's gaps in HSE06, which weren't repeated here.", "It gives: Kane energy of the transition across the least direct gap, 0.00 eV; photon energy at which absorption reaches 1 per μm, 2.24 eV; height of the onset of absorption above the band gap, 0.03 eV; absorption coefficient at 589 nm, 0.00 per μm; spread of the onset of absorption between polarisations, 0.08 eV; refractive index at 589 nm, 1.85; birefringence at 589 nm, 0.390; electronic permittivity by independent particles, 2.71; long-wave birefringence by independent particles, 0.116; limiting solar efficiency of a film 500 nm thick, 8.1%."]}], "notes_on_the_results": {"notes": ["Every transition is moved up by 0.66 eV, which makes the least direct gap 2.23 eV, as in HSE06. That is also its band gap, to within 0.02 eV.", "The transition across r²SCAN+U's least direct gap is forbidden or nearly so: its Kane energy 2|p|²/m is under 0.01 eV. No transition at that point up to 3.0 eV higher has a mean Kane energy of 1 eV.", "Some polarisation reaches 1 per μm at 2.23 eV, and at 2.33 eV all of them do, a spread of 0.10 eV. The first polarisation lies at 47° from b and the last at 45° from b, 83° apart.", "Up to 9 eV, the mean ε₂, smoothed by 0.1 eV, has peaks of 1.8 at 2.4 eV, 1.1 at 4.7 eV, 0.71 at 6.0 eV and 5.7 at 6.8 eV.", "The mean index doesn't rise from 656 nm to 486, where it is 1.73 and 0.89, so it has no Abbe number.", "Sunlight (AM1.5G) offers 10.4 mA/cm² above the band gap of 2.21 eV, of which a film 500 nm thick on a mirror, with no reflection at its front, absorbs 4.4. With only the radiative loss of a perfect absorber with that gap, a film's efficiency would be 7.7%.", "The remaining notes are on the crystal's structure and ground state.", "The crystal's relaxation began in space group R-3 with 8 atoms in the primitive cell, and didn't keep that symmetry."]}, "run_times": {"this_property": ["Our DFT code, HSE06 single point (16 atoms, 32 k-points, spin-polarised): 2.1 min on 16 vCPUs (Intel Xeon).", "Our DFT code, r²SCAN+U single point with independent-particle optics (16 atoms, 196 k-points, 138 bands, k·p interpolation between the k-points, spin-polarised): 2.9 min on 16 vCPUs (Intel Xeon).", "Our DFT code, r²SCAN+U single point with independent-particle optics (16 atoms, 196 k-points, 1 k-point for the optics, 43 empty bands, spin-polarised): 3.2 min on 16 vCPUs (Intel Xeon).", "Together these used 2.2 vCPU-hours."]}}